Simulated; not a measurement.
{"formula": "HfV2", "space_group": "Fd-3m", "property": "the elastic constants, and the bulk, shear and Young's moduli", "method": {"name": "small strains, starting from the crystal as relaxed in revPBE", "program": "our DFT code", "run_in": "revPBE", "as_run": ["The magnetic state is fragile: under strains of about 2%, at least one cell lost over half of its moment, doubled it or changed its pattern of moments.", "Our DFT code strained the relaxed crystal, in revPBE."], "in_general": "The cell is strained slightly along each independent direction, its atoms are relaxed, and the elastic constants are read from the stresses, in the ground state's own method and magnetic order. The moduli are Hill's means for a dense polycrystal at 0 K. They say how a perfect crystal gives at first, and nothing of when it yields or breaks. Our DFT code, VASP or ABINIT gives the forces and stresses, and our own scripts fit the constants to them. Outside our DFT code they also relax the atoms, and they correct VASP's stress for its cutoff."}, "notes": ["Our DFT code strained the relaxed crystal, in revPBE."], "values": {"bulk_modulus_in_GPa": 128, "shear_modulus_in_GPa": 7.4, "Young's_modulus_in_GPa": 22}, "structure": {"origin_choice": 2, "cell": {"a": 7.365}, "sites": [["Hf", "8a", 0.125, 0.125, 0.125], ["V", "16d", 0.5, 0.5, 0.5]], "relaxed_in": "revPBE", "starting_structure": "a measured one from the Crystallography Open Database"}, "notes_on_the_results": {"notes": ["Elastic constants in GPa (atoms relaxed under strains of about 1%): C₁₁ = 138, C₁₂ = 124, C₄₄ = 7.7.", "A polycrystal, by Hill's mean: bulk modulus 128 GPa, shear modulus 7.4 GPa, Young's modulus 21.8 GPa, Poisson's ratio 0.47.", "The magnetic state is fragile: under strains of about 2%, at least one cell lost over half of its moment, doubled it or changed its pattern of moments. The cells that give the constants keep that state, with 85% to 103% of the unstrained cell's absolute moment. So the constants hold only for small strains.", "A metal's strains are usually 2%, and under smaller ones its constants can depend more on the k-mesh.", "The run times, inputs and messages also cover cells under larger strains, which were set aside."]}, "run_times": {"this_calculation": ["Our DFT code, revPBE relaxation in a fixed cell for the elastic constants, 4 runs (6 atoms, 13×13×13 k-mesh, spin-polarised): from 22 s (1 step) to 4.8 min (3 steps) on 16 vCPUs (Intel Xeon), summing to 8.4 min.", "Our DFT code, revPBE relaxation in a fixed cell for the elastic constants, 2 runs (6 atoms, 13×13×13 k-mesh, spin-polarised, 3 steps): 6.1 to 6.9 min each on 4 vCPUs (Intel Xeon).", "Together these used 3.1 vCPU-hours."]}}